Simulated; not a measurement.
{"formula": "ZrAl2Si", "space_group": "I4/mmm", "property": "electric field gradients and quadrupole couplings", "method": {"name": "r²SCAN", "program": "dft", "known_error": "In our tests on 74 crystals, 83 quadrupole couplings of various elements lay typically 10% from the measured ones, and within 25% four times in five, though small ones can be far off."}, "notes": ["The gradients are for atoms at rest. Vzz is the tensor's principal value of largest size. A coupling is the size of eQVzz/h, for the isotope's tabulated quadrupole moment Q (Stone, IAEA, INDC(NDS)-0833, 2021)."], "caution": "Some of these results are doubtful; see the notes after them.", "structure": {"cell": {"a": 3.84, "c": 9.042}, "sites": [["Zr", "2a", 0, 0, 0], ["Al", "4d", 0, 0.5, 0.25], ["Si", "2b", 0, 0, 0.5]], "relaxed_in": "r²SCAN", "starting_structure": "a calculated one from the Alexandria database"}, "values": {"sites": {"Zr": {"Vzz_1e21_V_per_m2": -3.77, "asymmetry": 0.0, "isotope": "91Zr", "quadrupole_coupling_size_MHz": 16.1, "highest_NQR_line_MHz": 4.82}, "Al": {"Vzz_1e21_V_per_m2": 0.27, "asymmetry": 0.0, "Vzz_axis": "along c", "isotope": "27Al", "quadrupole_coupling_size_MHz": 0.968, "highest_NQR_line_MHz": 0.291}, "Si": {"Vzz_1e21_V_per_m2": 6.53, "asymmetry": 0.0}}}, "ground_state": {"method": "r²SCAN", "program": "dft", "energy_above_hull_meV_per_atom": 43, "magnetic_order": "none"}, "notes_on_the_results": {"notes": ["By Löwdin's projections, Al's p orbital along the axis of Vzz holds 0.74 electrons, and the two across it 0.72 each on average. These counts move charge from anions to cations, so they compare only between sites with like neighbours, and to about 0.03 electron. In our tests an imbalance of under 0.2 electron followed the gradient poorly.", "At Zr and Si, a coarser mesh of k-points may change the gradient by up to a quarter, or by 0.04 × 10²¹ V/m² where it is small."]}, "run_times": {"this_property": ["r²SCAN single point with electric field gradients (4 atoms, 16,200 k-points): 9 s on 16 vCPUs (AMD EPYC).", "r²SCAN single point with electric field gradients (4 atoms, 6,561 k-points): 13 s on 4 vCPUs (AMD EPYC).", "r²SCAN single point (4 atoms, 3,200 k-points): 9 s on 4 vCPUs (AMD EPYC).", "Together these used 3.9 vCPU-minutes."]}}